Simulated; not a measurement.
{"material": "amorphous Ga₀.₆Ge₀.₄O₁.₇ on 4H-SiC", "family": "amorphous insulators on GaN and silicon carbide", "design": {"channel": "4H-SiC", "host": "Ga", "guest": "Ge", "share": 0.4, "nitrogen": 0}, "what": "one periodic stack of amorphous Ga₀.₆Ge₀.₄O₁.₇ and 4H-SiC(0001), with two interfaces", "formula": "Ga24C120Ge16H24O80Si120", "method": "Quenched from the melt with the learned potential PET-MAD, and partly relaxed in r²SCAN with the channel's inner planes held. The barriers use this stack's line-up, HSE06 edges for the channel, and dielectric-dependent PBE0 edges for the vibrating glass. The channel is two mirrored halves, whose backs are capped with hydrogen and face each other across a gap.", "check_against_measurements": {"summary": "Barriers for holes were compared with 18 photoemission values from three groups, mostly of simple oxides on GaN. A change of insulator within one group's values was 0.63 eV off, against 1.03 eV for predicting no change, but among the metal oxides alone it was hardly better than predicting no change. Barriers for electrons failed the same check (1.6 eV off, no better than no change), and oxynitrides, the interface's own dipole and the other properties are unchecked.", "properties": {"barrier for holes": {"bar": "missed, with an error in a change of 0.63 eV, where 0.5 was allowed and predicting no change gives 1.03", "least_change_taken_as_resolved": "0.65 eV"}}, "failed": {"barrier for electrons": "an error in a change of 1.63 eV, against a bar of 0.50 and 1.60 for predicting no change"}}, "known_limit": "Against 12 measured cases on GaN and SiC, ten of this method's conduction edges were within about 0.8 eV, as often high as low. MgO's was about 3 eV too low, and that of an oxide of Al and Ti 1.5 eV too high. So a change in the barrier for electrons between insulators was no better than predicting none.", "caveats": ["By our own rule, a cell is partly crystallised if its cations' strongest Bragg peak is over half a perfect crystal's. Glassy ones have 0.15 to 0.4 of it, and some lie between.", "The hybrid's gaps of these glasses can miss those of real films by about 2 eV either way. Silica's is 9.9 eV against a measured 8.9 (Afanas'ev and Stesmans, 2000), and MgO's barriers on GaN are 2.3 eV for holes and 0.1 for electrons, against a measured 1.2 and 2.8 (Supardan and colleagues, 2019)."], "quench_ps": 13.8, "partly_crystallised": false, "strongest_bragg_peak_of_the_cations": 0.318, "barriers_ev": {"electrons": -0.847, "holes": 3.389}, "r2scan_gap_at_one_k_point_ev": 1.415, "largest_force_left_ev_angstrom": 0.092, "structure_from_learned_potential": {"lattice_angstrom": [[9.228, 5.328, 0.0], [-9.228, 5.328, 0.0], [0.0, 0.0, 45.971]], "sites_fractional": [["Si", 0.9927, 0.4943, 0.5982], ["Si", 0.1666, 0.8374, 0.5966], ["Si", 0.0014, 0.0023, 0.595], ["Si", 0.1685, 0.337, 0.5968], ["Si", 0.3337, 0.671, 0.5976], ["Si", 0.329, 0.1684, 0.5946], ["Si", 0.4973, 0.507, 0.5962], ["Si", 0.6664, 0.8383, 0.5949], ["Si", 0.5005, 0.0024, 0.5946], ["Si", 0.6639, 0.3334, 0.5955], ["Si", 0.8308, 0.6681, 0.5971], ["Si", 0.8321, 0.1686, 0.5955], ["C", 0.163, 0.666, 0.5848], ["C", 0.3333, 0.0026, 0.5819], ["C", 0.1649, 0.1691, 0.5814], ["C", 0.3323, 0.5051, 0.5823], ["C", 0.4986, 0.8351, 0.5817], ["C", 0.498, 0.3373, 0.5831], ["C", 0.6661, 0.6701, 0.5826], ["C", 0.8341, 0.003, 0.5822], ["C", 0.6662, 0.1687, 0.5815], ["C", 0.8309, 0.5012, 0.5831], ["C", 0.9986, 0.8331, 0.5826], ["C", 0.9995, 0.3338, 0.5829], ["Si", 0.1657, 0.6661, 0.5425], ["Si", 0.3331, 0.0003, 0.5411], ["Si", 0.1662, 0.1672, 0.541], ["Si", 0.3331, 0.5012, 0.5416], ["Si", 0.4994, 0.833, 0.5412], ["Si", 0.4996, 0.3342, 0.5416], ["Si", 0.6664, 0.6671, 0.5415], ["Si", 0.8336, 0.0007, 0.5412], ["Si", 0.6667, 0.1671, 0.5409], ["Si", 0.8333, 0.5005, 0.5418], ["Si", 0.9997, 0.8328, 0.5416], ["Si", 0.0001, 0.3336, 0.5417], ["C", 0.1667, 0.5, 0.5278], ["C", 0.3333, 0.8333, 0.5278], ["C", 0.1667, 1.0, 0.5278], ["C", 0.3333, 0.3333, 0.5278], ["C", 0.5, 0.6667, 0.5278], ["C", 0.5, 0.1667, 0.5278], ["C", 0.6667, 0.5, 0.5278], ["C", 0.8333, 0.8333, 0.5278], ["C", 0.6667, 1.0, 0.5278], ["C", 0.8333, 0.3333, 0.5278], ["C", 0.0, 0.6667, 0.5278], ["C", 0.0, 0.1667, 0.5278], ["Si", 0.1667, 0.5, 0.4866], ["Si", 0.3333, 0.8333, 0.4866], ["Si", 0.1667, 1.0, 0.4866], ["Si", 0.3333, 0.3333, 0.4866], ["Si", 0.5, 0.6667, 0.4866], ["Si", 0.5, 0.1667, 0.4866], ["Si", 0.6667, 0.5, 0.4866], ["Si", 0.8333, 0.8333, 0.4866], ["Si", 0.6667, 1.0, 0.4866], ["Si", 0.8333, 0.3333, 0.4866], ["Si", 0.0, 0.6667, 0.4866], ["Si", 0.0, 0.1667, 0.4866], ["C", 0.1667, 0.6667, 0.4729], ["C", 0.3333, 0.0, 0.4729], ["C", 0.1667, 0.1667, 0.4729], ["C", 0.3333, 0.5, 0.4729], ["C", 0.5, 0.8333, 0.4729], ["C", 0.5, 0.3333, 0.4729], ["C", 0.6667, 0.6667, 0.4729], ["C", 0.8333, 0.0, 0.4729], ["C", 0.6667, 0.1667, 0.4729], ["C", 0.8333, 0.5, 0.4729], ["C", 0.0, 0.8333, 0.4729], ["C", 0.0, 0.3333, 0.4729], ["Si", 0.1667, 0.6667, 0.4318], ["Si", 0.3333, 0.0, 0.4318], ["Si", 0.1667, 0.1667, 0.4318], ["Si", 0.3333, 0.5, 0.4318], ["Si", 0.5, 0.8333, 0.4318], ["Si", 0.5, 0.3333, 0.4318], ["Si", 0.6667, 0.6667, 0.4318], ["Si", 0.8333, 0.0, 0.4318], ["Si", 0.6667, 0.1667, 0.4318], ["Si", 0.8333, 0.5, 0.4318], ["Si", 0.0, 0.8333, 0.4318], ["Si", 0.0, 0.3333, 0.4318], ["C", 1.0, 0.5, 0.4182], ["C", 0.1667, 0.8333, 0.4182], ["C", 0.0, 0.0, 0.4182], ["C", 0.1667, 0.3333, 0.4182], ["C", 0.3333, 0.6667, 0.4182], ["C", 0.3333, 0.1667, 0.4182], ["C", 0.5, 0.5, 0.4182], ["C", 0.6667, 0.8333, 0.4182], ["C", 0.5, 1.0, 0.4182], ["C", 0.6667, 0.3333, 0.4182], ["C", 0.8333, 0.6667, 0.4182], ["C", 0.8333, 0.1667, 0.4182], ["Si", 1.0, 0.5, 0.377], ["Si", 0.1667, 0.8333, 0.377], ["Si", 0.0, 0.0, 0.377], ["Si", 0.1667, 0.3333, 0.377], ["Si", 0.3333, 0.6667, 0.377], ["Si", 0.3333, 0.1667, 0.377], ["Si", 0.5, 0.5, 0.377], ["Si", 0.6667, 0.8333, 0.377], ["Si", 0.5, 1.0, 0.377], ["Si", 0.6667, 0.3333, 0.377], ["Si", 0.8333, 0.6667, 0.377], ["Si", 0.8333, 0.1667, 0.377], ["C", 0.1667, 0.6667, 0.3633], ["C", 0.3333, 0.0, 0.3633], ["C", 0.1667, 0.1667, 0.3633], ["C", 0.3333, 0.5, 0.3633], ["C", 0.5, 0.8333, 0.3633], ["C", 0.5, 0.3333, 0.3633], ["C", 0.6667, 0.6667, 0.3633], ["C", 0.8333, 0.0, 0.3633], ["C", 0.6667, 0.1667, 0.3633], ["C", 0.8333, 0.5, 0.3633], ["C", 0.0, 0.8333, 0.3633], ["C", 0.0, 0.3333, 0.3633], ["H", 0.1667, 0.6667, 0.34], ["H", 0.3333, 0.0, 0.34], ["H", 0.1667, 0.1667, 0.34], ["H", 0.3333, 0.5, 0.34], ["H", 0.5, 0.8333, 0.34], ["H", 0.5, 0.3333, 0.34], ["H", 0.6667, 0.6667, 0.34], ["H", 0.8333, 0.0, 0.34], ["H", 0.6667, 0.1667, 0.34], ["H", 0.8333, 0.5, 0.34], ["H", 0.0, 0.8333, 0.34], ["H", 0.0, 0.3333, 0.34], ["Si", 0.9995, 0.497, 0.0009], ["Si", 0.1665, 0.8339, 0.0008], ["Si", 0.0016, 0.0004, 0.0], ["Si", 0.1668, 0.3332, 0.9996], ["Si", 0.3282, 0.6695, 0.9967], ["Si", 0.3366, 0.168, 0.9998], ["Si", 0.5012, 0.5006, 0.9986], ["Si", 0.6725, 0.8351, 0.9979], ["Si", 0.5029, 0.0023, 0.9988], ["Si", 0.6673, 0.333, 0.0006], ["Si", 0.8359, 0.6646, 0.0007], ["Si", 0.8357, 0.1694, 0.0004], ["C", 0.1657, 0.6664, 0.0136], ["C", 0.335, 0.0005, 0.0136], ["C", 0.1688, 0.1674, 0.013], ["C", 0.3338, 0.5038, 0.0115], ["C", 0.5011, 0.8322, 0.011], ["C", 0.5006, 0.335, 0.014], ["C", 0.6684, 0.6675, 0.0128], ["C", 0.8346, 0.0012, 0.0133], ["C", 0.6683, 0.1666, 0.0138], ["C", 0.8349, 0.499, 0.0143], ["C", 0.0005, 0.8339, 0.0141], ["C", 0.0017, 0.333, 0.0147], ["Si", 0.1669, 0.6665, 0.0546], ["Si", 0.3339, 0.0004, 0.0545], ["Si", 0.1671, 0.1669, 0.0544], ["Si", 0.3335, 0.5012, 0.0537], ["Si", 0.5001, 0.8326, 0.0535], ["Si", 0.4999, 0.3337, 0.0546], ["Si", 0.6667, 0.6668, 0.0542], ["Si", 0.8332, 1.0, 0.0545], ["Si", 0.6668, 0.1664, 0.0546], ["Si", 0.8336, 0.4998, 0.055], ["Si", 0.0001, 0.8335, 0.0549], ["Si", 0.0002, 0.3331, 0.0551], ["C", 0.1667, 0.5, 0.0683], ["C", 0.3333, 0.8333, 0.0683], ["C", 0.1667, 1.0, 0.0683], ["C", 0.3333, 0.3333, 0.0683], ["C", 0.5, 0.6667, 0.0683], ["C", 0.5, 0.1667, 0.0683], ["C", 0.6667, 0.5, 0.0683], ["C", 0.8333, 0.8333, 0.0683], ["C", 0.6667, 1.0, 0.0683], ["C", 0.8333, 0.3333, 0.0683], ["C", 0.0, 0.6667, 0.0683], ["C", 0.0, 0.1667, 0.0683], ["Si", 0.1667, 0.5, 0.1095], ["Si", 0.3333, 0.8333, 0.1095], ["Si", 0.1667, 1.0, 0.1095], ["Si", 0.3333, 0.3333, 0.1095], ["Si", 0.5, 0.6667, 0.1095], ["Si", 0.5, 0.1667, 0.1095], ["Si", 0.6667, 0.5, 0.1095], ["Si", 0.8333, 0.8333, 0.1095], ["Si", 0.6667, 1.0, 0.1095], ["Si", 0.8333, 0.3333, 0.1095], ["Si", 0.0, 0.6667, 0.1095], ["Si", 0.0, 0.1667, 0.1095], ["C", 0.1667, 0.6667, 0.1233], ["C", 0.3333, 0.0, 0.1233], ["C", 0.1667, 0.1667, 0.1233], ["C", 0.3333, 0.5, 0.1233], ["C", 0.5, 0.8333, 0.1233], ["C", 0.5, 0.3333, 0.1233], ["C", 0.6667, 0.6667, 0.1233], ["C", 0.8333, 0.0, 0.1233], ["C", 0.6667, 0.1667, 0.1233], ["C", 0.8333, 0.5, 0.1233], ["C", 0.0, 0.8333, 0.1233], ["C", 0.0, 0.3333, 0.1233], ["Si", 0.1667, 0.6667, 0.1643], ["Si", 0.3333, 0.0, 0.1643], ["Si", 0.1667, 0.1667, 0.1643], ["Si", 0.3333, 0.5, 0.1643], ["Si", 0.5, 0.8333, 0.1643], ["Si", 0.5, 0.3333, 0.1643], ["Si", 0.6667, 0.6667, 0.1643], ["Si", 0.8333, 0.0, 0.1643], ["Si", 0.6667, 0.1667, 0.1643], ["Si", 0.8333, 0.5, 0.1643], ["Si", 0.0, 0.8333, 0.1643], ["Si", 0.0, 0.3333, 0.1643], ["C", 1.0, 0.5, 0.1779], ["C", 0.1667, 0.8333, 0.1779], ["C", 0.0, 0.0, 0.1779], ["C", 0.1667, 0.3333, 0.1779], ["C", 0.3333, 0.6667, 0.1779], ["C", 0.3333, 0.1667, 0.1779], ["C", 0.5, 0.5, 0.1779], ["C", 0.6667, 0.8333, 0.1779], ["C", 0.5, 1.0, 0.1779], ["C", 0.6667, 0.3333, 0.1779], ["C", 0.8333, 0.6667, 0.1779], ["C", 0.8333, 0.1667, 0.1779], ["Si", 1.0, 0.5, 0.2191], ["Si", 0.1667, 0.8333, 0.2191], ["Si", 0.0, 0.0, 0.2191], ["Si", 0.1667, 0.3333, 0.2191], ["Si", 0.3333, 0.6667, 0.2191], ["Si", 0.3333, 0.1667, 0.2191], ["Si", 0.5, 0.5, 0.2191], ["Si", 0.6667, 0.8333, 0.2191], ["Si", 0.5, 1.0, 0.2191], ["Si", 0.6667, 0.3333, 0.2191], ["Si", 0.8333, 0.6667, 0.2191], ["Si", 0.8333, 0.1667, 0.2191], ["C", 0.1667, 0.6667, 0.2328], ["C", 0.3333, 0.0, 0.2328], ["C", 0.1667, 0.1667, 0.2328], ["C", 0.3333, 0.5, 0.2328], ["C", 0.5, 0.8333, 0.2328], ["C", 0.5, 0.3333, 0.2328], ["C", 0.6667, 0.6667, 0.2328], ["C", 0.8333, 0.0, 0.2328], ["C", 0.6667, 0.1667, 0.2328], ["C", 0.8333, 0.5, 0.2328], ["C", 0.0, 0.8333, 0.2328], ["C", 0.0, 0.3333, 0.2328], ["H", 0.1667, 0.6667, 0.2561], ["H", 0.3333, 0.0, 0.2561], ["H", 0.1667, 0.1667, 0.2561], ["H", 0.3333, 0.5, 0.2561], ["H", 0.5, 0.8333, 0.2561], ["H", 0.5, 0.3333, 0.2561], ["H", 0.6667, 0.6667, 0.2561], ["H", 0.8333, 0.0, 0.2561], ["H", 0.6667, 0.1667, 0.2561], ["H", 0.8333, 0.5, 0.2561], ["H", 0.0, 0.8333, 0.2561], ["H", 0.0, 0.3333, 0.2561], ["O", 0.09, 0.7463, 0.824], ["Ga", 0.3403, 0.8511, 0.6578], ["O", 0.4451, 0.6432, 0.7362], ["Ga", 0.4808, 0.4305, 0.855], ["O", 0.0098, 0.127, 0.7261], ["O", 0.9495, 0.3137, 0.6857], ["O", 0.216, 0.0181, 0.7233], ["O", 0.7244, 0.8915, 0.7431], ["O", 0.3147, 0.3327, 0.7296], ["O", 0.583, 0.9095, 0.8864], ["O", 0.6587, 0.9201, 0.8277], ["O", 0.4967, 0.2341, 0.9157], ["O", 0.8827, 0.0553, 0.9163], ["O", 0.3699, 0.9115, 0.851], ["Ga", 0.5895, 0.4906, 0.799], ["O", 0.5495, 0.3215, 0.7786], ["O", 0.8688, 0.1685, 0.8593], ["Ge", 0.3979, 0.9365, 0.7679], ["O", 0.6714, 0.8525, 0.6307], ["Ga", 0.689, 0.7686, 0.824], ["O", 0.9132, 0.0997, 0.7937], ["O", 0.7932, 0.5272, 0.806], ["O", 0.7963, 0.457, 0.6796], ["O", 0.3107, 0.9055, 0.918], ["O", 0.0517, 0.3739, 0.9119], ["Ge", 0.9557, 0.3489, 0.8787], ["Ga", 0.7954, 0.1151, 0.8223], ["O", 0.6193, 0.67, 0.7867], ["O", 0.893, 0.8488, 0.8185], ["Ge", 0.6725, 0.0089, 0.6556], ["O", 0.8176, 0.1652, 0.6316], ["O", 0.8492, 0.1837, 0.9645], ["Ga", 0.3573, 0.2022, 0.7963], ["O", 0.503, 0.4971, 0.9632], ["O", 0.4964, 0.3536, 0.6721], ["O", 0.4915, 0.5198, 0.6319], ["Ge", 0.2021, 0.734, 0.939], ["O", 0.7158, 0.4988, 0.9155], ["O", 0.8675, 0.4424, 0.8648], ["Ga", 0.8516, 0.8391, 0.6591], ["O", 0.1158, 0.4338, 0.8568], ["O", 0.0269, 0.8917, 0.6774], ["O", 0.2282, 0.7599, 0.689], ["O", 0.0011, 0.9954, 0.9645], ["O", 0.4377, 0.825, 0.7885], ["O", 0.1849, 0.8612, 0.632], ["Ge", 0.9344, 0.711, 0.8066], ["Ga", 0.9938, 0.1613, 0.6845], ["Ga", 0.0406, 0.0424, 0.8057], ["O", 0.5843, 0.3272, 0.857], ["O", 0.969, 0.4662, 0.6331], ["Ga", 0.5535, 0.3827, 0.9441], ["O", 0.5384, 0.0816, 0.7504], ["O", 0.3406, 0.0311, 0.6716], ["O", 0.9452, 0.7516, 0.7697], ["O", 0.1827, 0.3432, 0.6314], ["O", 0.3044, 0.6764, 0.9606], ["O", 0.189, 0.0778, 0.83], ["Ga", 0.2347, 0.9317, 0.8301], ["O", 0.1735, 0.1811, 0.6757], ["Ge", 0.8542, 0.9199, 0.9404], ["O", 0.1633, 0.8333, 0.9653], ["Ge", 0.171, 0.834, 0.7157], ["Ga", 0.501, 0.6818, 0.6596], ["O", 0.1521, 0.3303, 0.964], ["Ge", 0.1838, 0.1515, 0.7353], ["O", 0.3478, 0.1739, 0.9642], ["O", 0.6738, 0.6872, 0.675], ["O", 0.0358, 0.6523, 0.9188], ["O", 0.8301, 0.4449, 0.7455], ["O", 0.6658, 0.3328, 0.9657], ["O", 0.5206, 0.8603, 0.6738], ["Ga", 0.7495, 0.3799, 0.8334], ["Ga", 0.3987, 0.8586, 0.8889], ["O", 0.3701, 0.4436, 0.8824], ["Ge", 0.0025, 0.3316, 0.9483], ["Ga", 0.411, 0.0748, 0.9412], ["Ga", 0.8548, 0.0708, 0.7531], ["O", 0.8206, 0.6697, 0.6328], ["O", 0.8285, 0.2225, 0.7474], ["Ga", 0.3268, 0.3547, 0.6569], ["O", 0.5079, 0.0037, 0.6304], ["O", 0.735, 0.2378, 0.8076], ["Ga", 0.9489, 0.3845, 0.7244], ["O", 0.0016, 0.4843, 0.9649], ["O", 0.2833, 0.6661, 0.8979], ["Ge", 0.8599, 0.6227, 0.7415], ["O", 0.0085, 0.9966, 0.6305], ["O", 0.9877, 0.6952, 0.715], ["O", 0.1421, 0.4711, 0.731], ["O", 0.6404, 0.5945, 0.839], ["Ge", 0.1722, 0.0171, 0.6556], ["O", 0.3501, 0.0229, 0.7968], ["O", 0.3503, 0.6925, 0.6332], ["Ge", 0.8764, 0.6515, 0.929], ["Ga", 0.4502, 0.8258, 0.8273], ["Ge", 0.2881, 0.545, 0.872], ["Ga", 0.7491, 0.0624, 0.8944], ["Ge", 0.62, 0.7097, 0.7485], ["O", 0.6621, 0.3257, 0.6313], ["Ga", 0.6792, 0.5207, 0.6637], ["O", 0.6687, 0.166, 0.673], ["O", 0.8687, 0.8006, 0.9156], ["O", 0.2473, 0.8142, 0.7484], ["Ge", 0.8337, 0.3422, 0.6584], ["O", 0.6898, 0.603, 0.7344], ["O", 0.8229, 0.0002, 0.6741], ["Ga", 0.511, 0.1943, 0.6612], ["O", 0.6948, 0.8443, 0.9621], ["O", 0.4038, 0.6543, 0.8436], ["O", 0.7751, 0.2445, 0.9024], ["O", 0.1802, 0.1377, 0.7746], ["Ga", 0.6703, 0.3325, 0.8937], ["O", 0.5037, 0.0073, 0.9637], ["O", 0.318, 0.1694, 0.6304], ["O", 0.4069, 0.3708, 0.8168], ["Ga", 0.6812, 0.2555, 0.7656], ["O", 0.8398, 0.6591, 0.9656], ["O", 0.3517, 0.5147, 0.6816], ["Ge", 0.3048, 0.49, 0.7195]]}, "structure_after_r2scan": {"lattice_angstrom": [[9.228, 5.328, 0.0], [-9.228, 5.328, 0.0], [0.0, 0.0, 45.971]], "sites_fractional": [["Si", 0.9936, 0.4927, 0.5983], ["Si", 0.1672, 0.8355, 0.5966], ["Si", 0.0021, 0.0003, 0.5953], ["Si", 0.169, 0.3347, 0.5971], ["Si", 0.3345, 0.6693, 0.5975], ["Si", 0.33, 0.1666, 0.5946], ["Si", 0.4983, 0.5052, 0.5961], ["Si", 0.6673, 0.8365, 0.5948], ["Si", 0.5012, 0.001, 0.5945], ["Si", 0.6649, 0.3321, 0.5954], ["Si", 0.8316, 0.6662, 0.5971], ["Si", 0.833, 0.1669, 0.5955], ["C", 0.1636, 0.6645, 0.585], ["C", 0.3338, 0.001, 0.582], ["C", 0.1655, 0.1673, 0.5817], ["C", 0.3326, 0.503, 0.5826], ["C", 0.4995, 0.8338, 0.5819], ["C", 0.4988, 0.3357, 0.5832], ["C", 0.6669, 0.6686, 0.5826], ["C", 0.835, 0.0015, 0.5824], ["C", 0.6671, 0.1675, 0.5817], ["C", 0.8319, 0.4998, 0.5832], ["C", 0.9993, 0.8317, 0.5827], ["C", 0.0005, 0.3325, 0.5832], ["Si", 0.1657, 0.6657, 0.5424], ["Si", 0.3333, 0.0, 0.5411], ["Si", 0.1661, 0.1668, 0.5411], ["Si", 0.333, 0.5008, 0.5416], ["Si", 0.4996, 0.8329, 0.5411], ["Si", 0.4997, 0.334, 0.5415], ["Si", 0.6666, 0.6669, 0.5414], ["Si", 0.834, 0.0005, 0.5412], ["Si", 0.6669, 0.1669, 0.541], ["Si", 0.8334, 0.5002, 0.5418], ["Si", 0.9998, 0.8325, 0.5416], ["Si", 0.0003, 0.3332, 0.5418], ["C", 0.1667, 0.5, 0.5278], ["C", 0.3333, 0.8333, 0.5278], ["C", 0.1667, 1.0, 0.5278], ["C", 0.3333, 0.3333, 0.5278], ["C", 0.5, 0.6667, 0.5278], ["C", 0.5, 0.1667, 0.5278], ["C", 0.6667, 0.5, 0.5278], ["C", 0.8333, 0.8333, 0.5278], ["C", 0.6667, 1.0, 0.5278], ["C", 0.8333, 0.3333, 0.5278], ["C", 0.0, 0.6667, 0.5278], ["C", 0.0, 0.1667, 0.5278], ["Si", 0.1667, 0.5, 0.4866], ["Si", 0.3333, 0.8333, 0.4866], ["Si", 0.1667, 1.0, 0.4866], ["Si", 0.3333, 0.3333, 0.4866], ["Si", 0.5, 0.6667, 0.4866], ["Si", 0.5, 0.1667, 0.4866], ["Si", 0.6667, 0.5, 0.4866], ["Si", 0.8333, 0.8333, 0.4866], ["Si", 0.6667, 1.0, 0.4866], ["Si", 0.8333, 0.3333, 0.4866], ["Si", 0.0, 0.6667, 0.4866], ["Si", 0.0, 0.1667, 0.4866], ["C", 0.1667, 0.6667, 0.4729], ["C", 0.3333, 0.0, 0.4729], ["C", 0.1667, 0.1667, 0.4729], ["C", 0.3333, 0.5, 0.4729], ["C", 0.5, 0.8333, 0.4729], ["C", 0.5, 0.3333, 0.4729], ["C", 0.6667, 0.6667, 0.4729], ["C", 0.8333, 0.0, 0.4729], ["C", 0.6667, 0.1667, 0.4729], ["C", 0.8333, 0.5, 0.4729], ["C", 0.0, 0.8333, 0.4729], ["C", 0.0, 0.3333, 0.4729], ["Si", 0.1667, 0.6667, 0.4318], ["Si", 0.3333, 0.0, 0.4318], ["Si", 0.1667, 0.1667, 0.4318], ["Si", 0.3333, 0.5, 0.4318], ["Si", 0.5, 0.8333, 0.4318], ["Si", 0.5, 0.3333, 0.4318], ["Si", 0.6667, 0.6667, 0.4318], ["Si", 0.8333, 0.0, 0.4318], ["Si", 0.6667, 0.1667, 0.4318], ["Si", 0.8333, 0.5, 0.4318], ["Si", 0.0, 0.8333, 0.4318], ["Si", 0.0, 0.3333, 0.4318], ["C", 1.0, 0.5, 0.4182], ["C", 0.1667, 0.8333, 0.4182], ["C", 0.0, 0.0, 0.4182], ["C", 0.1667, 0.3333, 0.4182], ["C", 0.3333, 0.6667, 0.4182], ["C", 0.3333, 0.1667, 0.4182], ["C", 0.5, 0.5, 0.4182], ["C", 0.6667, 0.8333, 0.4182], ["C", 0.5, 1.0, 0.4182], ["C", 0.6667, 0.3333, 0.4182], ["C", 0.8333, 0.6667, 0.4182], ["C", 0.8333, 0.1667, 0.4182], ["Si", 1.0, 0.5, 0.377], ["Si", 0.1667, 0.8333, 0.377], ["Si", 0.0, 0.0, 0.377], ["Si", 0.1667, 0.3333, 0.377], ["Si", 0.3333, 0.6667, 0.377], ["Si", 0.3333, 0.1667, 0.377], ["Si", 0.5, 0.5, 0.377], ["Si", 0.6667, 0.8333, 0.377], ["Si", 0.5, 1.0, 0.377], ["Si", 0.6667, 0.3333, 0.377], ["Si", 0.8333, 0.6667, 0.377], ["Si", 0.8333, 0.1667, 0.377], ["C", 0.1667, 0.6667, 0.3633], ["C", 0.3333, 0.0, 0.3633], ["C", 0.1667, 0.1667, 0.3633], ["C", 0.3333, 0.5, 0.3633], ["C", 0.5, 0.8333, 0.3633], ["C", 0.5, 0.3333, 0.3633], ["C", 0.6667, 0.6667, 0.3633], ["C", 0.8333, 0.0, 0.3633], ["C", 0.6667, 0.1667, 0.3633], ["C", 0.8333, 0.5, 0.3633], ["C", 0.0, 0.8333, 0.3633], ["C", 0.0, 0.3333, 0.3633], ["H", 0.1667, 0.6667, 0.34], ["H", 0.3333, 0.0, 0.34], ["H", 0.1667, 0.1667, 0.34], ["H", 0.3333, 0.5, 0.34], ["H", 0.5, 0.8333, 0.34], ["H", 0.5, 0.3333, 0.34], ["H", 0.6667, 0.6667, 0.34], ["H", 0.8333, 0.0, 0.34], ["H", 0.6667, 0.1667, 0.34], ["H", 0.8333, 0.5, 0.34], ["H", 0.0, 0.8333, 0.34], ["H", 0.0, 0.3333, 0.34], ["Si", 0.9988, 0.4962, 0.0015], ["Si", 0.1652, 0.8333, 0.0015], ["Si", 0.9994, 0.9979, 0.0001], ["Si", 0.1658, 0.3316, 1.0], ["Si", 0.3271, 0.6672, 0.9974], ["Si", 0.3355, 0.1662, 0.0003], ["Si", 0.4996, 0.4983, 0.9988], ["Si", 0.6707, 0.833, 0.9984], ["Si", 0.5014, 0.0, 0.9993], ["Si", 0.6664, 0.3313, 0.0007], ["Si", 0.8341, 0.6623, 0.001], ["Si", 0.8338, 0.1676, 0.0006], ["C", 0.1646, 0.6657, 0.0138], ["C", 0.3338, 0.9992, 0.0139], ["C", 0.1675, 0.1654, 0.0129], ["C", 0.3328, 0.5019, 0.0117], ["C", 0.5, 0.8305, 0.0113], ["C", 0.4996, 0.3332, 0.0141], ["C", 0.6669, 0.6654, 0.0128], ["C", 0.8334, 0.9999, 0.0133], ["C", 0.6668, 0.1648, 0.0139], ["C", 0.8337, 0.4972, 0.0144], ["C", 0.9987, 0.8321, 0.0142], ["C", 0.0007, 0.3318, 0.0148], ["Si", 0.1665, 0.6664, 0.0548], ["Si", 0.3337, 0.0002, 0.0547], ["Si", 0.1668, 0.1664, 0.0545], ["Si", 0.3334, 0.5009, 0.0538], ["Si", 0.4999, 0.8323, 0.0537], ["Si", 0.4999, 0.3335, 0.0547], ["Si", 0.6664, 0.6664, 0.0542], ["Si", 0.833, 0.9998, 0.0545], ["Si", 0.6665, 0.1661, 0.0547], ["Si", 0.8333, 0.4994, 0.0551], ["Si", 0.9996, 0.8331, 0.055], ["Si", 1.0, 0.3329, 0.0552], ["C", 0.1667, 0.5, 0.0683], ["C", 0.3333, 0.8333, 0.0683], ["C", 0.1667, 1.0, 0.0683], ["C", 0.3333, 0.3333, 0.0683], ["C", 0.5, 0.6667, 0.0683], ["C", 0.5, 0.1667, 0.0683], ["C", 0.6667, 0.5, 0.0683], ["C", 0.8333, 0.8333, 0.0683], ["C", 0.6667, 1.0, 0.0683], ["C", 0.8333, 0.3333, 0.0683], ["C", 0.0, 0.6667, 0.0683], ["C", 0.0, 0.1667, 0.0683], ["Si", 0.1667, 0.5, 0.1095], ["Si", 0.3333, 0.8333, 0.1095], ["Si", 0.1667, 1.0, 0.1095], ["Si", 0.3333, 0.3333, 0.1095], ["Si", 0.5, 0.6667, 0.1095], ["Si", 0.5, 0.1667, 0.1095], ["Si", 0.6667, 0.5, 0.1095], ["Si", 0.8333, 0.8333, 0.1095], ["Si", 0.6667, 1.0, 0.1095], ["Si", 0.8333, 0.3333, 0.1095], ["Si", 0.0, 0.6667, 0.1095], ["Si", 0.0, 0.1667, 0.1095], ["C", 0.1667, 0.6667, 0.1233], ["C", 0.3333, 0.0, 0.1233], ["C", 0.1667, 0.1667, 0.1233], ["C", 0.3333, 0.5, 0.1233], ["C", 0.5, 0.8333, 0.1233], ["C", 0.5, 0.3333, 0.1233], ["C", 0.6667, 0.6667, 0.1233], ["C", 0.8333, 0.0, 0.1233], ["C", 0.6667, 0.1667, 0.1233], ["C", 0.8333, 0.5, 0.1233], ["C", 0.0, 0.8333, 0.1233], ["C", 0.0, 0.3333, 0.1233], ["Si", 0.1667, 0.6667, 0.1643], ["Si", 0.3333, 0.0, 0.1643], ["Si", 0.1667, 0.1667, 0.1643], ["Si", 0.3333, 0.5, 0.1643], ["Si", 0.5, 0.8333, 0.1643], ["Si", 0.5, 0.3333, 0.1643], ["Si", 0.6667, 0.6667, 0.1643], ["Si", 0.8333, 0.0, 0.1643], ["Si", 0.6667, 0.1667, 0.1643], ["Si", 0.8333, 0.5, 0.1643], ["Si", 0.0, 0.8333, 0.1643], ["Si", 0.0, 0.3333, 0.1643], ["C", 1.0, 0.5, 0.1779], ["C", 0.1667, 0.8333, 0.1779], ["C", 0.0, 0.0, 0.1779], ["C", 0.1667, 0.3333, 0.1779], ["C", 0.3333, 0.6667, 0.1779], ["C", 0.3333, 0.1667, 0.1779], ["C", 0.5, 0.5, 0.1779], ["C", 0.6667, 0.8333, 0.1779], ["C", 0.5, 1.0, 0.1779], ["C", 0.6667, 0.3333, 0.1779], ["C", 0.8333, 0.6667, 0.1779], ["C", 0.8333, 0.1667, 0.1779], ["Si", 1.0, 0.5, 0.2191], ["Si", 0.1667, 0.8333, 0.2191], ["Si", 0.0, 0.0, 0.2191], ["Si", 0.1667, 0.3333, 0.2191], ["Si", 0.3333, 0.6667, 0.2191], ["Si", 0.3333, 0.1667, 0.2191], ["Si", 0.5, 0.5, 0.2191], ["Si", 0.6667, 0.8333, 0.2191], ["Si", 0.5, 1.0, 0.2191], ["Si", 0.6667, 0.3333, 0.2191], ["Si", 0.8333, 0.6667, 0.2191], ["Si", 0.8333, 0.1667, 0.2191], ["C", 0.1667, 0.6667, 0.2328], ["C", 0.3333, 0.0, 0.2328], ["C", 0.1667, 0.1667, 0.2328], ["C", 0.3333, 0.5, 0.2328], ["C", 0.5, 0.8333, 0.2328], ["C", 0.5, 0.3333, 0.2328], ["C", 0.6667, 0.6667, 0.2328], ["C", 0.8333, 0.0, 0.2328], ["C", 0.6667, 0.1667, 0.2328], ["C", 0.8333, 0.5, 0.2328], ["C", 0.0, 0.8333, 0.2328], ["C", 0.0, 0.3333, 0.2328], ["H", 0.1667, 0.6667, 0.2561], ["H", 0.3333, 0.0, 0.2561], ["H", 0.1667, 0.1667, 0.2561], ["H", 0.3333, 0.5, 0.2561], ["H", 0.5, 0.8333, 0.2561], ["H", 0.5, 0.3333, 0.2561], ["H", 0.6667, 0.6667, 0.2561], ["H", 0.8333, 0.0, 0.2561], ["H", 0.6667, 0.1667, 0.2561], ["H", 0.8333, 0.5, 0.2561], ["H", 0.0, 0.8333, 0.2561], ["H", 0.0, 0.3333, 0.2561], ["O", 0.0967, 0.7277, 0.8219], ["Ga", 0.3456, 0.8473, 0.6569], ["O", 0.4528, 0.6322, 0.7359], ["Ga", 0.4909, 0.4182, 0.8543], ["O", 0.0162, 0.1155, 0.7252], ["O", 0.9528, 0.3069, 0.6857], ["O", 0.2276, 0.0076, 0.7244], ["O", 0.7367, 0.875, 0.7443], ["O", 0.3224, 0.3252, 0.7299], ["O", 0.5778, 0.8912, 0.8852], ["O", 0.6622, 0.8998, 0.8267], ["O", 0.4859, 0.214, 0.9163], ["O", 0.8759, 0.0442, 0.9165], ["O", 0.3674, 0.8875, 0.8516], ["Ga", 0.5969, 0.4702, 0.7981], ["O", 0.5556, 0.3014, 0.7773], ["O", 0.8686, 0.1473, 0.8589], ["Ge", 0.4053, 0.9143, 0.7685], ["O", 0.6729, 0.8491, 0.6309], ["Ga", 0.6957, 0.7518, 0.8209], ["O", 0.9169, 0.0798, 0.7932], ["O", 0.7986, 0.5078, 0.8058], ["O", 0.799, 0.4539, 0.6799], ["O", 0.3057, 0.8828, 0.9184], ["O", 0.0423, 0.3637, 0.9126], ["Ge", 0.9585, 0.3308, 0.8779], ["Ga", 0.7988, 0.0959, 0.8218], ["O", 0.6254, 0.6476, 0.7847], ["O", 0.8994, 0.8298, 0.8167], ["Ge", 0.6773, 0.0061, 0.6556], ["O", 0.8197, 0.1616, 0.6318], ["O", 0.8465, 0.1834, 0.9646], ["Ga", 0.362, 0.1825, 0.7951], ["O", 0.4979, 0.4892, 0.9633], ["O", 0.4992, 0.348, 0.6721], ["O", 0.4939, 0.5169, 0.6321], ["Ge", 0.1892, 0.7207, 0.9412], ["O", 0.708, 0.4824, 0.9156], ["O", 0.8935, 0.4388, 0.8622], ["Ga", 0.8552, 0.8343, 0.6591], ["O", 0.123, 0.3955, 0.858], ["O", 0.0299, 0.8881, 0.6781], ["O", 0.2408, 0.754, 0.6887], ["O", 0.9971, 0.9902, 0.9645], ["O", 0.4314, 0.7968, 0.7901], ["O", 0.1852, 0.8576, 0.6323], ["Ge", 0.9401, 0.6909, 0.8049], ["Ga", 0.9993, 0.1561, 0.6833], ["Ga", 0.0468, 0.0241, 0.804], ["O", 0.5967, 0.3176, 0.8577], ["O", 0.9701, 0.4632, 0.6334], ["Ga", 0.531, 0.358, 0.9458], ["O", 0.5563, 0.0557, 0.7527], ["O", 0.3431, 0.0258, 0.6718], ["O", 0.9468, 0.7305, 0.7682], ["O", 0.1828, 0.3368, 0.632], ["O", 0.301, 0.671, 0.9612], ["O", 0.1933, 0.0572, 0.8284], ["Ga", 0.2398, 0.912, 0.8293], ["O", 0.18, 0.1768, 0.6766], ["Ge", 0.8488, 0.9099, 0.9408], ["O", 0.166, 0.8361, 0.9657], ["Ge", 0.182, 0.8247, 0.7155], ["Ga", 0.506, 0.6792, 0.659], ["O", 0.1505, 0.3273, 0.9643], ["Ge", 0.1917, 0.1424, 0.7335], ["O", 0.3494, 0.1706, 0.9642], ["O", 0.6768, 0.6829, 0.6754], ["O", 0.0292, 0.6457, 0.9195], ["O", 0.8385, 0.4311, 0.745], ["O", 0.6643, 0.3317, 0.9657], ["O", 0.5256, 0.8575, 0.6739], ["Ga", 0.7605, 0.3652, 0.8341], ["Ga", 0.3915, 0.8308, 0.8898], ["O", 0.3839, 0.4275, 0.8828], ["Ge", 0.0012, 0.3294, 0.9491], ["Ga", 0.3957, 0.0532, 0.9416], ["Ga", 0.8635, 0.0573, 0.7523], ["O", 0.822, 0.6664, 0.633], ["O", 0.8398, 0.2108, 0.748], ["Ga", 0.331, 0.3494, 0.6562], ["O", 0.5089, 0.0025, 0.6307], ["O", 0.7402, 0.2212, 0.8078], ["Ga", 0.9569, 0.3722, 0.7246], ["O", 0.0047, 0.4861, 0.9651], ["O", 0.2817, 0.6386, 0.8973], ["Ge", 0.8665, 0.6065, 0.7391], ["O", 0.0102, 0.9926, 0.6311], ["O", 0.0001, 0.6834, 0.7139], ["O", 0.1494, 0.4592, 0.7313], ["O", 0.6462, 0.58, 0.8373], ["Ge", 0.1748, 0.0097, 0.6554], ["O", 0.3591, 0.0059, 0.7967], ["O", 0.352, 0.6895, 0.6333], ["Ge", 0.8644, 0.6366, 0.9293], ["Ga", 0.4528, 0.8029, 0.8288], ["Ge", 0.2926, 0.5203, 0.8722], ["Ga", 0.7444, 0.0447, 0.8931], ["Ge", 0.6284, 0.6925, 0.7468], ["O", 0.6633, 0.3238, 0.6315], ["Ga", 0.6808, 0.5155, 0.6632], ["O", 0.6715, 0.1631, 0.673], ["O", 0.8575, 0.7867, 0.9161], ["O", 0.2545, 0.7997, 0.7482], ["Ge", 0.8365, 0.3389, 0.6585], ["O", 0.6962, 0.5857, 0.7322], ["O", 0.8263, 0.996, 0.6744], ["Ga", 0.5122, 0.1882, 0.6599], ["O", 0.6907, 0.8396, 0.9625], ["O", 0.4037, 0.6281, 0.8432], ["O", 0.7679, 0.2273, 0.8993], ["O", 0.1864, 0.1242, 0.7734], ["Ga", 0.6589, 0.3122, 0.8959], ["O", 0.5004, 0.0019, 0.9641], ["O", 0.3206, 0.1658, 0.6307], ["O", 0.4165, 0.3491, 0.8165], ["Ga", 0.6892, 0.2378, 0.766], ["O", 0.8397, 0.6556, 0.9658], ["O", 0.3562, 0.5092, 0.6812], ["Ge", 0.3117, 0.4809, 0.7188]]}, "definitions": "The barrier for holes is the channel's valence edge less the insulator's, and that for electrons is the insulator's conduction edge less the channel's. By our own rule, the glass's valence edge passes over one filled level for every 20 anions, which in oxides usually puts it 0.2 to 0.7 eV under the highest, and with nitrogen can put it further. Its conduction edge passes over up to as many empty levels that are spread over fewer than ten atoms.", "run_times": ["r²SCAN and HSE06 on the channel's crystal (8 atoms): 8 s on 16 vCPUs (Intel Xeon).", "melt, quench and vibrations of the glass with PET-MAD, 6 runs (116 atoms): 2,116 to 2,447 s each on 4 vCPUs (AMD EPYC).", "r²SCAN relaxation of the glass in the DFT code, 6 runs (116 atoms): 174 to 456 s each on 16 vCPUs (AMD EPYC, Intel Xeon).", "levels of the glass in the DFT code, once with HSE06 and twice with dielectric-dependent PBE0, 6 runs (116 atoms): 401 to 1,393 s each on 16 vCPUs (AMD EPYC).", "melt and quench of the insulator on the channel with PET-MAD, 10 runs (288 atoms): 1,016 to 2,213 s each on 16 vCPUs (AMD EPYC).", "r²SCAN relaxation of the stack in the DFT code, 10 runs (384 atoms): 258 to 813 s each on 16 vCPUs (Intel Xeon)."]}